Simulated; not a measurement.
{"formula": "ZrNiP2", "space_group": "P4/nmm", "property": "electron–phonon coupling and superconductivity", "method": {"name": "Harmonic phonons and their coupling to the electrons by linear response in r²SCAN, without spin–orbit coupling, and then the isotropic Eliashberg equations, with an assumed μ* of 0.13, the conventional value (arXiv:cond-mat/9604124), which we take at the phonons' root mean square energy", "program": "dft", "known_error": "In our tests on 39 superconductors it gave 0.3 to 5.5 times the measured transition temperature, and typically 1.3 times, on 20 its λ was typically 1.5 times the value inferred from experiment, and a few metals that hardly superconduct, or don't, got transitions of up to 12 K."}, "notes": ["The mesh of phonons stands for a supercell 14 Å wide. The electrons' smearing of 0.4 eV, with which the phonons were calculated, can hide a weak charge-density wave. For the sums over the Fermi surface, the phonons and their coupling were interpolated onto a much denser mesh.", "The anisotropic transition temperature is from equations that let the gap vary over the Fermi surface, and follow the density of states away from the Fermi level.", "A transition temperature of zero means that none was found down to 0.1 K."], "caution": "Some of these results are doubtful; see the notes after them.", "structure": {"origin_choice": 2, "cell": {"a": 3.597, "c": 8.942}, "sites": [["Zr", "2c", 0.25, 0.25, 0.2695], ["Ni", "2a", 0.75, 0.25, 0], ["P", "2b", 0.75, 0.25, 0.5], ["P", "2c", 0.25, 0.25, 0.8469]], "relaxed_in": "r²SCAN", "starting_structure": "a calculated one from the Materials Project"}, "values": {"electron_phonon_coupling_lambda": 0.33, "lambda_by_the_element_that_moves": {"Zr": 0.11, "Ni": 0.09, "P": 0.13}, "three_lowest_branches_share_of_lambda_percent": 26, "most_strongly_coupled_share_of_the_zone_that_gives_half_of_lambda_percent": 40, "superconducting_temperature_K": 0.0, "superconducting_temperature_at_other_mu_star_K": {"0.10": 0.23, "0.16": 0}, "superconducting_temperature_anisotropic_K": 0.11, "sommerfeld_coefficient_with_phonon_enhancement_mJ_per_K2_per_mol_of_formula_units": 2.9, "states_of_both_spins_at_fermi_level_per_eV_per_atom": 0.24, "plasma_energy_eV": 3.9, "root_mean_square_fermi_speed_1e6_m_per_s": 0.6, "coupling_weighted_logarithmic_mean_phonon_energy_meV": 21, "coupling_weighted_root_mean_square_phonon_energy_meV": 25, "lambda_times_mean_square_phonon_energy_meV2": 210, "phonon_energy_below_which_half_of_lambda_lies_meV": 21, "highest_phonon_energy_meV": 46}, "ground_state": {"method": "r²SCAN", "program": "dft", "energy_above_hull_meV_per_atom": 25, "magnetic_order": "none"}, "notes_on_the_results": {"notes": ["The density of states is averaged over much less than 0.1 eV, and a mean over that range differs from it.", "With an eighth of the points on the mesh for the Fermi surface, λ comes out 1% higher. The full mesh's density of states is within 3% of the converged one. The phonons' own mesh wasn't refined. At q = (0, 0, 0.5), q = (0.5, 0, 0.5) and q = (0.5, 0.5, 0.5) in the reciprocal axes of the cell that is given, where a distortion would double the primitive cell, the phonons are merely interpolated, so an instability there could be missed."]}, "run_times": {"this_property": ["r²SCAN single point, 2 runs (8 atoms): 4 s (100 k-points) and 10 s (768 k-points) on 4 vCPUs (AMD EPYC).", "r²SCAN relaxation (8 atoms, 384 k-points, 3 steps): 11 s on 4 vCPUs (AMD EPYC).", "r²SCAN DFPT electron–phonon coupling with its ground state, Boltzmann resistivity and Eliashberg equations (8 atoms, 128 k-points, 16-point q-mesh, 3,456-point fine k- and q-mesh): 49 min on 16 vCPUs (Intel Xeon).", "Together these used 13 vCPU-hours."]}}